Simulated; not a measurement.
{"material": "Cu₃Sn with Fe on 6 of 30 Cu sites and Sb on 1 of 10 Sn sites", "family": "alloyed compounds of solder joints and wire bonds", "design": {"compound": "Cu3Sn", "pad_additive": "Fe", "pad_percent": 20, "solder_additive": "Sb", "solder_percent": 10}, "formula": "Cu24Fe6Sn9Sb", "started_from": "a measured structure of the plain compound (Müller and Lidin, Acta Crystallographica B, 2014; Crystallography Open Database 2310774)", "space_group_of_that_start": "Cmcm", "method": "r²SCAN, at 0 K, with the cell and atoms relaxed and without spin–orbit coupling", "check_against_measurements": {"summary": "For plain compounds the change of volume passed its check against diffraction, where differences between two missed by 1.6 percentage points (root mean square, 106 crystals), or 2.1 for those of Fe and Co (19). So did an additive's effect on it in alloys without Fe or Co, missing by 0.8 in 10 series. The heat was compared with calorimetry on 52 crystals, and on 11 additions, whose effects it missed by 3.7 kJ for each mole of atoms, against a bar of 2.5, and the energy above rivals is unchecked.", "properties": {"change of volume": {"bar": "missed, with an error in an additive's effect of 1.01 percentage points in alloys with Fe or Co, the only ones that missed, against a bar of 1 and 1.7 for predicting no change", "least_change_taken_as_resolved": "2.2 percentage points"}, "heat of reaction": {"bar": "missed, with an error in a change of 11 kJ for each mole of atoms, against a bar of 8 and 27 for predicting no change", "least_change_taken_as_resolved": "11.1 kJ/mol of atoms"}}}, "warnings": "The compound is in the lowest of the ordered structures that were tried, which isn't always the one that is known, and it may form only when hot or under pressure. Most measured compounds of Cu, Ni, Fe and Co give out more heat than is calculated, so a positive heat needn't mean that one doesn't form. The rivals are the elements and a list of binary compounds, calculated in the same way, with no solid solutions or ternary compounds. Phonons aren't tested.", "volume_change_on_forming_from_the_solid_elements_percent": -9.82, "heat_of_formation_kJ_per_mole_of_atoms": 2.6, "energy_above_its_rivals_kJ_per_mole_of_atoms": 4.85, "rivals_lowest_mixture_by_shares_of_the_atoms": {"Cu": 0.375, "Fe": 0.15, "Sb": 0.025, "CuSn": 0.45}, "largest_move_of_an_atom_on_relaxing_angstrom": 0.26, "largest_strain_of_the_cells_shape_percent": 1.4, "passes_the_test_of_stability": true, "test_of_stability": "On relaxing, no atom moves by over 0.6 Å and the cell's shape strains by at most 12%. The crystal also lies at most 5 kJ for each mole of atoms above its rivals, or, if the compound without additives already lies above its own rivals, at most 5 kJ more than that.", "volume_cubic_angstrom_per_atom": 14.086, "density_g_per_cm3": 8.99, "structure_before_relaxing": {"cell_angstrom": [[4.2679, 0.0, 0.0], [0.0, 2.7185, 23.5361], [0.0, -2.7185, 23.5361]], "symbols": ["Cu", "Cu", "Cu", "Fe", "Cu", "Cu", "Cu", "Cu", "Fe", "Cu", "Cu", "Cu", "Cu", "Cu", "Cu", "Fe", "Fe", "Cu", "Cu", "Cu", "Cu", "Cu", "Cu", "Cu", "Cu", "Cu", "Fe", "Cu", "Cu", "Fe", "Sn", "Sn", "Sn", "Sn", "Sn", "Sn", "Sn", "Sn", "Sb", "Sn"], "fractional_positions": [[0.0, 0.9691, 0.9691], [0.5, 0.0309, 0.0309], [0.0, 0.8696, 0.8696], [0.5, 0.1304, 0.1304], [0.0, 0.7692, 0.7692], [0.5, 0.2308, 0.2308], [0.0, 0.6692, 0.6692], [0.5, 0.3308, 0.3308], [0.0, 0.5686, 0.5686], [0.5, 0.4314, 0.4314], [0.0, 0.7775, 0.2545], [0.5, 0.2225, 0.7455], [0.5, 0.7455, 0.2225], [0.0, 0.2545, 0.7775], [0.0, 0.1693, 0.6625], [0.5, 0.8307, 0.3375], [0.5, 0.3375, 0.8307], [0.0, 0.6625, 0.1693], [0.0, 0.0683, 0.5631], [0.5, 0.9317, 0.4369], [0.5, 0.4369, 0.9317], [0.0, 0.5631, 0.0683], [0.0, 0.968, 0.464], [0.5, 0.032, 0.536], [0.5, 0.536, 0.032], [0.0, 0.464, 0.968], [0.0, 0.8673, 0.3651], [0.5, 0.1327, 0.6349], [0.5, 0.6349, 0.1327], [0.0, 0.3651, 0.8673], [0.0, 0.4662, 0.4662], [0.5, 0.5338, 0.5338], [0.0, 0.3662, 0.3662], [0.5, 0.6338, 0.6338], [0.0, 0.2661, 0.2661], [0.5, 0.7339, 0.7339], [0.0, 0.1663, 0.1663], [0.5, 0.8337, 0.8337], [0.0, 0.0668, 0.0668], [0.5, 0.9332, 0.9332]]}, "structure_after_relaxing": {"cell_angstrom": [[4.3151, -0.0, 0.0], [0.0, 2.7097, 24.0947], [0.0, -2.7097, 24.0947]], "symbols": ["Cu", "Cu", "Cu", "Fe", "Cu", "Cu", "Cu", "Cu", "Fe", "Cu", "Cu", "Cu", "Cu", "Cu", "Cu", "Fe", "Fe", "Cu", "Cu", "Cu", "Cu", "Cu", "Cu", "Cu", "Cu", "Cu", "Fe", "Cu", "Cu", "Fe", "Sn", "Sn", "Sn", "Sn", "Sn", "Sn", "Sn", "Sn", "Sb", "Sn"], "fractional_positions": [[-0.0, 0.96958, 0.96958], [0.5, 0.02832, 0.02832], [-0.0, 0.86989, 0.86989], [0.5, 0.1272, 0.1272], [-0.0, 0.77022, 0.77022], [0.5, 0.23071, 0.23071], [-0.0, 0.67111, 0.67111], [0.5, 0.3301, 0.3301], [-0.0, 0.57389, 0.57389], [0.5, 0.43009, 0.43009], [-0.0, 0.77062, 0.25874], [0.5, 0.22484, 0.74244], [0.5, 0.74244, 0.22484], [0.0, 0.25874, 0.77062], [-0.0, 0.16878, 0.66125], [0.5, 0.83658, 0.33263], [0.5, 0.33263, 0.83658], [-0.0, 0.66125, 0.16878], [0.0, 0.06786, 0.56299], [0.5, 0.93692, 0.43349], [0.5, 0.43349, 0.93692], [-0.0, 0.56299, 0.06786], [-0.0, 0.97021, 0.46177], [0.5, 0.03234, 0.53692], [0.5, 0.53692, 0.03234], [-0.0, 0.46177, 0.97021], [-0.0, 0.86447, 0.36817], [0.5, 0.13324, 0.63521], [0.5, 0.63521, 0.13324], [0.0, 0.36817, 0.86447], [-0.0, 0.46492, 0.46492], [0.5, 0.53423, 0.53423], [-0.0, 0.3653, 0.3653], [0.5, 0.63597, 0.63597], [-0.0, 0.26597, 0.26597], [0.5, 0.73439, 0.73439], [-0.0, 0.16596, 0.16596], [0.5, 0.83414, 0.83414], [-0.0, 0.0652, 0.0652], [0.5, 0.93332, 0.93332]]}, "additives_sites": "One ordered arrangement, the lowest that the learned potential PET-MAD found on relaxing candidates. It also gave the starting volume.", "moments_from_a_parallel_start_bohr_magnetons": [0.01, 0.01, 0.0, 2.74, 0.0, -0.0, 0.01, -0.0, 2.75, -0.0, 0.01, 0.0, 0.0, 0.01, -0.0, 2.83, 2.83, -0.0, 0.0, 0.01, 0.01, 0.0, 0.0, -0.0, -0.0, 0.0, 2.82, -0.0, -0.0, 2.82, -0.0, -0.02, 0.0, -0.05, -0.0, 0.0, -0.03, -0.0, -0.02, 0.0], "run_times": ["search of arrangements with the learned potential PET-MAD (40 atoms): 267 s on 16 vCPUs (AMD EPYC).", "r²SCAN relaxation of the cell, 2 runs (40 atoms): 3,304 to 5,043 s each on 16 vCPUs (AMD EPYC, Intel Xeon).", "r²SCAN relaxation of the cell, 2 runs (40 atoms): 3,993 to 5,275 s each on 60 vCPUs (Intel Xeon)."]}